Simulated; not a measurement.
{"formula": "Mg2ZnS3", "space_group": "Cc", "property": "point defect", "of": {"defect": "interstitial H"}, "method": {"name": "r²SCAN supercell at one k-point, searched from several starting structures in PBEsol, corrected for its size, and set against HSE06's band edges", "program": "VASP 6.6.1, with our DFT code for the band edges and the permittivity, and pydefect 0.10.1 for the correction", "known_error": "Hydrogen's levels were 0.07 eV from measured ones on average in eight semiconductors, though in wide gaps it came out deep where a shallow state is also seen; formation energies were 0.5 eV off for Schottky and Frenkel pairs, nearly all in halides, and a like calculation of neutral oxygen vacancies was 0.8 eV off."}, "notes": ["Charges from +1 to −1 were calculated, in a supercell of 48 atoms whose images lie 10.4 Å apart. There, at one mean-value k-point, away from Γ, VASP relaxed eleven defect structures with PBEsol, and then, with r²SCAN, the best at each charge that the defect held. A relaxation stops, often at its first step in the second functional, once it is predicted to gain under 4 meV more in the first or 8 meV in the second, and that gain is counted. One that runs out of steps may have up to 50 meV left. The size correction (after Kumagai and Oba) uses a static permittivity of 7.0.", "Only its likeliest places were calculated, so a lower one may have been missed. Only the nearest neighbours are listed, so longer bonds may be left out. HSE06 often makes so wide a gap too narrow, by a few tenths of an eV or, in the widest, by over 2 eV, so levels may lie further from one edge or both than is given, and one just inside the true gap may be missed. The edges' error also passes into the formation energies of charged states, and of those with a shallow or localised carrier.", "The remaining notes are on the crystal's structure and ground state.", "The gap in r²SCAN is typically 20 to 30% too narrow, by our tests."], "structure": {"cell": {"a": 6.821, "b": 11.833, "c": 6.811, "beta": 109.32}, "sites": [["Mg", "4a", 0, 0.0836, 0], ["Mg", "4a", 0.001, 0.2529, 0.5003], ["Zn", "4a", 0.0017, 0.4187, 0.0016], ["S", "4a", 0.3662, 0.4156, 0.1202], ["S", "4a", 0.3795, 0.2439, 0.6211], ["S", "4a", 0.3816, 0.0777, 0.1346]], "relaxed_in": "r²SCAN", "starting_structure": "a calculated one from the Alexandria database"}, "values": {"host_band_gap_eV": 4.1, "stable_charges": [1, -1], "transition_levels": [{"charges": "+1/-1", "above_valence_band_eV": 2.32, "below_conduction_band_eV": 1.78}], "formation_energy_with_fermi_level_at_valence_band_top_eV": {"+1": -0.19, "0": 2.84, "-1": 4.46}, "formation_energy_with_fermi_level_in_mid_gap_eV": 1.86, "growth_for_these_energies": {"favours_the_defect": "most", "chemical_potentials_from_elements_at_0_K_eV": {"H": -0.71}, "in_equilibrium_with": ["H₂ gas at 1000 K and 1 bar"]}}, "ground_state": {"method": "r²SCAN", "program": "our DFT code", "energy_above_hull_meV_per_atom": 31, "magnetic_order": "none"}, "notes_on_the_results": {"notes": ["Aligned by the mean electrostatic potential, HSE06's valence-band top lies 0.46 eV below r²SCAN's, and its conduction-band bottom 0.05 eV above r²SCAN's, whose gap is 3.59 eV with the supercell's settings. Unless it is said below, a deep level stays put while those edges move, so its depth changes by that edge's shift.", "The level (+1/−1) takes more than one electron at once (negative U), and there the charge 0 lies 0.70 eV higher.", "At a charge of +1, it has 1 S at 1.35 Å, and one Zn atom has moved 0.8 Å away from it. At a charge of −1, it has 3 Mg at 1.95 Å.", "H₂ is taken as no richer than at 1000 K and 1 bar, and all else is at 0 K. Steam and hydrogen's other gaseous compounds are counted only as solids at 0 K, so in a crystal that hydrogen reduces easily the true formation energy is higher. With the Fermi level less than 0.19 eV above the valence-band top its energy is below zero, so it would form until it had pushed the Fermi level back."]}, "run_times": {"this_property": ["Our DFT code, r²SCAN single point (12 atoms, 36 k-points): 10 s on 4 vCPUs (Intel Xeon Platinum 8488C).", "Our DFT code, HSE06 single point with band energies (12 atoms, 3×3×3 k-mesh, bands at 2 k-points): 57 s on 16 vCPUs (AMD EPYC).", "Our DFT code, r²SCAN single point with band energies (12 atoms, 80 k-points, bands at 4 k-points): 16 s on 4 vCPUs (Intel Xeon 6975P-C).", "Our DFT code, r²SCAN DFPT Γ-point phonons, permittivity and Born charges with their ground state (12 atoms, 36 k-points, further k-points of its own for the field's response): 44 s on 16 vCPUs (AMD EPYC).", "pydefect, finite-size charge corrections, 11 runs: 2 to 3 s each on 4 vCPUs (AMD EPYC), summing to 28 s.", "Its runs, timed or not, include those on the perfect crystal, and any on an element, but not those behind its hull of competing phases."]}}